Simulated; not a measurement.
{"formula": "Cu2GaCl6", "space_group": "P-1", "property": "relaxed structure and formation energy", "method": {"name": "r²SCAN+rVV10", "program": "dft", "known_error": "On compounds with a large volume per atom in our tests, it missed measured formation enthalpies by 0.06 eV per atom and volumes by 1.7% on average. Its competing phases and elements may have used any of our builds. Put on one zero, their energies agreed within 0.13 meV per atom in nine of ten, but about one magnetic run in fifty ended in another state."}, "notes": ["The hull is built from a list of measured and predicted phases of these elements, in the same method. Most of those were relaxed by a learned potential and then loosely by DFT, which in a few left the potential's cell as it was.", "In our tests the cohesive energies of 22 transition metals missed by 0.4 eV per atom on average, and a compound carries its elements' errors in proportion.", "A label such as Cu1 counts that element's sites, in the structure's order.", "The formation energy is relative to fcc Cu, α-Ga and Cl₂ molecules.", "r²SCAN binds monovalent Cu in halides too weakly against divalent Cu and the metal, by 0.3 to 0.5 eV for each Cu atom in our tests against measurement. So it makes the real CuCl, CuBr and CuI unstable, and halides with less Cu too stable.", "Without a U, the gap in r²SCAN+rVV10 of a compound with moments on an open d shell can be several times too narrow.", "r²SCAN+rVV10 can choose the wrong magnetic order, or give one to a crystal that really has none."], "caution": "Some of these results are doubtful; see the notes after them.", "structure": {"cell": {"a": 5.891, "b": 9.021, "c": 9.026, "alpha": 83.65, "beta": 71.71, "gamma": 72.59}, "sites": [["Cu", "2i", 0.0858, 0.2765, 0.3266], ["Cu", "2i", 0.2285, 0.8151, 0.7891], ["Ga", "2i", 0.0072, 0.7318, 0.2395], ["Cl", "2i", 0.1362, 0.4638, 0.764], ["Cl", "2i", 0.1753, 0.1231, 0.1331], ["Cl", "2i", 0.1774, 0.7306, 0.4265], ["Cl", "2i", 0.3156, 0.0622, 0.7278], ["Cl", "2i", 0.3255, 0.7249, 0.031], ["Cl", "2i", 0.4166, 0.3229, 0.3638]], "relaxed_in": "r²SCAN+rVV10", "before_relaxation": {"source": "a calculated one from the Alexandria database", "space_group": "C2/c", "cell": {"a": 13.852, "b": 13.003, "c": 6.523, "beta": 117.09}, "sites": [["Cu", "8f", 0.2373, 0.062, 0.4271], ["Ga", "4e", 0, 0.2622, 0.25], ["Cl", "8f", 0.0981, 0.1649, 0.1363], ["Cl", "8f", 0.0985, 0.3596, 0.552], ["Cl", "8f", 0.2318, 0.0872, 0.7569]]}}, "values": {"formation_energy_eV_per_atom": -1.019, "energy_above_hull_meV_per_atom": 20, "cohesive_energy_eV_per_atom": 3.15, "band_gap_eV": 0.54, "gap_is_direct": false, "least_direct_gap_eV": 0.57, "density_g_per_cm3": 3.13, "volume_Å3_per_atom": 24.13, "magnetic_order": "antiferromagnetic", "kind_of_order_is_decided_in_this_method": false, "net_moment_μB_per_formula_unit": 0.0, "dimensions_of_bonding": 3, "is_polar": false, "nearest_neighbours_Å": {"Cu–Cl": 2.17, "Ga–Cl": 2.18}, "neighbours": {"Cu1 and Cu2": "4 Cl at 2.17 to 2.51 Å and 1 Cu at 2.74 Å [CuCl₄, with angles of 96 to 149°]", "Ga": "4 Cl (1 at 2.18, 2 at 2.19 and 1 at 2.22 Å) [GaCl₄ tetrahedron, angles 101 to 118°]", "Cl1, Cl3, Cl4 and Cl5": "1 Ga at 2.18 to 2.22 Å and 1 Cu at 2.29 to 2.51 Å (Ga–Cl–Cu 114 to 118°)", "Cl2": "2 Cu at 2.17 and 2.18 Å (78° apart)", "Cl6": "2 Cu at 2.20 and 2.24 Å (113° apart)"}, "shortest_distances_of_other_pairs_Å": {"Cu–Ga": 3.78}, "lowest_mixture_of_other_formulas": [{"formula": "CuGaCl4", "space_group": "P-42c", "share_of_atoms": 0.667, "formation_energy_eV_per_atom": -1.156, "structure_is_from": "the Materials Project"}, {"formula": "CuCl2", "space_group": "C2/m", "share_of_atoms": 0.333, "formation_energy_eV_per_atom": -0.804, "structure_is_from": "the Materials Project"}], "energy_above_that_mixture_meV_per_atom": 20}, "notes_on_the_results": {"notes": ["DFT reaches this structure both by itself and after a learned potential has taken the relaxation's first steps. No distortion of lower symmetry was looked for, except any that an order of spins or orbitals brings, so the crystal may be unstable against one.", "The crystal's relaxation began in space group C2/c with 18 atoms in the primitive cell, and didn't keep that symmetry.", "Through its 4 Cl, each Cu shares corners with 2 Cu (Cu–Cl–Cu 78 to 113°) and 2 Ga. Through its 4 Cl, Ga shares corners with 4 Cu.", "Another structure of this formula, one from Alexandria in space group Ibam, lies 15 meV per atom above the crystal.", "The magnetic order is undecided, since the lowest states are too close to rank with confidence.", "The band gap is indirect, from the zone-boundary point k = (0.5, 0.5, 0) to the zone-boundary point k = (0.5, 0, 0). The least direct gap lies at the zone-boundary point k = (0.5, 0.5, 0). Here k is in the reciprocal axes of the conventional cell."]}, "run_times": {"relaxation_and_ground_state": ["The learned potential PET-MAD, first guess at the structure, which DFT may not use (18 atoms): 12 s on 4 vCPUs (Intel Xeon).", "r²SCAN+rVV10 single point, 34 runs (spin-polarised): from 7 s (18 atoms, 48 k-points, light settings) to 3.9 min (72 atoms, 60 k-points) on 16 vCPUs, summing to 22 min.", "r²SCAN+rVV10 single point (18 atoms, 45 k-points, light settings): 15 s on 4 vCPUs (Intel Xeon).", "r²SCAN+rVV10 relaxation, 24 runs: from 13 s (18 atoms, 36 k-points, spin-polarised, 2 steps) to 7.4 min (72 atoms, 24 k-points, spin-polarised, 10 steps) on 16 vCPUs, summing to 41 min.", "r²SCAN+rVV10 relaxation (72 atoms, 60 k-points, spin-polarised, 2 steps): 2.9 min on 32 vCPUs (AMD EPYC).", "r²SCAN+rVV10 single point with band energies, 3 runs (18 atoms, 108 k-points, spin-polarised): from 53 s (bands at 45 k-points) to 2.1 min (bands at 30 k-points) on 16 vCPUs, summing to 4.2 min.", "Together these used 20 vCPU-hours."]}}